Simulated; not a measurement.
{"formula": "C10H14N2O6", "space_group": "C2", "property": "relaxed structure and formation energy", "method": {"name": "r²SCAN+rVV10", "program": "dft", "known_error": "On molecular and organic crystals with hydrogen in our tests, none with a Hubbard U, it put 14 formation energies 0.1 eV per atom below their measured enthalpies, and made volumes 5% too small, on average. Its competing phases and elements may have used any of our builds. Put on one zero, their energies agreed within 0.13 meV per atom in nine of ten, but about one magnetic run in fifty ended in another state."}, "notes": ["The hull is built from a list of measured and predicted phases of these elements, in the same method. Most of those were relaxed by a learned potential and then loosely by DFT, which in a few left the potential's cell as it was.", "The formation energy leaves out zero-point energy, which matters with so much hydrogen.", "The cohesive energy is relative to free atoms, and not to free molecules.", "An organic compound can lie far above the hull and still keep, since its bonds change only over high barriers.", "The groups are judged by their atoms' distances, and leave out bonds to metals.", "A label such as C1 counts that element's sites, in the structure's order.", "The formation energy is relative to graphite, H₂ molecules, O₂ molecules and N₂ molecules.", "In a crystal of molecules, the gap in r²SCAN+rVV10 was typically 35 to 45% narrower than by G₀W₀ in our tests."], "values": {"formation_energy_eV_per_atom": -0.437, "energy_above_hull_meV_per_atom": 217, "cohesive_energy_eV_per_atom": 4.7, "band_gap_eV": 3.57, "gap_is_direct": false, "least_direct_gap_eV": 3.59, "density_g_per_cm3": 1.62, "volume_Å3_per_atom": 8.29, "magnetic_order": "none", "covalent_groups_of_non_metals_per_formula_unit": {"C10H14N2O6": 1}, "dimensions_of_bonding": 0, "is_polar": true, "nearest_neighbours_Å": {"H–O": 0.98, "C–H": 1.08, "C–O": 1.22, "C–N": 1.36}, "neighbours": {"C1": "1 O at 1.22 Å and 2 N at 1.38 and 1.39 Å", "C2": "1 H at 1.08 Å and 2 C at 1.35 and 1.42 Å (C–C–C 120°)", "C3": "1 H at 1.08 Å, 1 C at 1.35 Å and 1 N at 1.36 Å (C–C–N 122°)", "C4": "1 O at 1.24 Å, 1 N at 1.40 Å and 1 C at 1.42 Å", "C5": "1 H at 1.09 Å, 1 O at 1.41 Å, 1 N at 1.47 Å and 1 C at 1.52 Å", "C6": "3 H (1 at 1.08 and 2 at 1.09 Å) and 1 N at 1.46 Å", "C7, C8 and C10": "1 H at 1.09 Å, 1 O at 1.41 to 1.45 Å and 2 C at 1.51 to 1.54 Å", "C9": "2 H at 1.09 and 1.10 Å (108° apart), 1 O at 1.43 Å and 1 C at 1.51 Å (O–C–C 110°)", "H1, H2, H3, H4, H5, H6, H7, H8, H10, H12 and H14": "1 C at 1.08 to 1.10 Å", "H9": "1 O at 0.98 Å, facing 1 O at 1.78 Å (O–H···O 163°)", "H11 and H13": "1 O at 0.98 to 0.99 Å, facing 1 O at 1.71 to 1.74 Å (O–H···O 170 to 174°)", "O1 and O3": "1 C at 1.22 to 1.24 Å", "O2": "2 C at 1.41 and 1.45 Å (111° apart)", "O4, O5 and O6": "1 H at 0.98 to 0.99 Å and 1 C at 1.41 to 1.43 Å", "N1 and N2": "3 C at 1.36 to 1.47 Å"}, "lowest_mixture_of_other_formulas": [{"formula": "(NH4)2CO3·H2O", "space_group": "Pnma", "share_of_atoms": 0.531, "formation_energy_eV_per_atom": -0.855, "structure_is_from": "OQMD"}, {"formula": "C", "share_of_atoms": 0.281}, {"formula": "H2O", "space_group": "R-3", "share_of_atoms": 0.188, "formation_energy_eV_per_atom": -1.067, "structure_is_from": "the Materials Project"}], "energy_above_that_mixture_meV_per_atom": 217}, "measured": ["The calculation began from the structure of COD 2003857 (Partridge and Pritchard, Acta Crystallographica C, 1995, doi:10.1107/S0108270195003933).", "Measured: volume 9.14 Å³/atom (163 K, diffraction)."], "structure": {"cell": {"a": 19.642, "b": 6.779, "c": 8.702, "beta": 113.65}, "sites": [["C", "4c", 0.0051, 0, 0.2461], ["C", "4c", 0.0297, 0.6013, 0.1992], ["C", "4c", 0.0278, 0.6582, 0.7637], ["C", "4c", 0.0794, 0.7439, 0.1817], ["C", "4c", 0.1001, 0.9057, 0.6876], ["C", "4c", 0.109, 0.097, 0.1838], ["C", "4c", 0.1765, 0.7095, 0.5983], ["C", "4c", 0.1775, 0.899, 0.829], ["C", "4c", 0.1878, 0.4918, 0.6376], ["C", "4c", 0.226, 0.8515, 0.7327], ["H", "4c", 0.0389, 0.4469, 0.1856], ["H", "4c", 0.0664, 0.5538, 0.7489], ["H", "4c", 0.076, 0.2001, 0.086], ["H", "4c", 0.0868, 0.0542, 0.6347], ["H", "4c", 0.15, 0.0278, 0.1472], ["H", "4c", 0.1411, 0.4111, 0.5445], ["H", "4c", 0.1357, 0.1758, 0.3024], ["H", "4c", 0.1791, 0.7773, 0.9132], ["H", "4c", 0.1915, 0.3113, 0.8218], ["H", "4c", 0.1844, 0.7355, 0.4827], ["H", "4c", 0.2176, 0.5876, 0.2699], ["H", "4c", 0.2389, 0.4447, 0.6261], ["H", "4c", 0.2376, 0.0471, 0.0257], ["H", "4c", 0.2211, 0.2858, 0.1853], ["O", "4c", 0.0043, 0.1738, 0.7307], ["O", "4c", 0.1009, 0.767, 0.5681], ["O", "4c", 0.1343, 0.7068, 0.1501], ["O", "4c", 0.1914, 0.4542, 0.8023], ["O", "4c", 0.1954, 0.0778, 0.9187], ["O", "4c", 0.2375, 0.0218, 0.6523], ["N", "4c", 0.0403, 0.8511, 0.7402], ["N", "4c", 0.0621, 0.9401, 0.2013]], "relaxed_in": "r²SCAN+rVV10", "before_relaxation": {"source": "a measured one from the Crystallography Open Database", "space_group": "C2", "cell": {"a": 20.019, "b": 6.878, "c": 8.923, "beta": 112.87}, "sites": [["C", "4c", 0.004, 0, 0.2492], ["C", "4c", 0.0274, 0.6067, 0.1999], ["C", "4c", 0.0295, 0.6628, 0.7671], ["C", "4c", 0.0778, 0.7479, 0.1883], ["C", "4c", 0.1016, 0.9067, 0.6922], ["C", "4c", 0.1097, 0.094, 0.197], ["C", "4c", 0.1752, 0.7092, 0.6019], ["C", "4c", 0.1768, 0.8939, 0.8294], ["C", "4c", 0.1844, 0.4943, 0.6371], ["C", "4c", 0.2246, 0.8452, 0.7348], ["H", "4c", 0.0343, 0.4714, 0.1835], ["H", "4c", 0.0623, 0.565, 0.7596], ["H", "4c", 0.0916, 0.2186, 0.2121], ["H", "4c", 0.0937, 0.0351, 0.6464], ["H", "4c", 0.1124, 0.0896, 0.092], ["H", "4c", 0.1431, 0.4257, 0.5621], ["H", "4c", 0.1571, 0.0741, 0.2799], ["H", "4c", 0.1783, 0.7889, 0.9015], ["H", "4c", 0.1829, 0.3398, 0.8089], ["H", "4c", 0.1831, 0.7334, 0.5042], ["H", "4c", 0.2256, 0.5679, 0.2793], ["H", "4c", 0.2268, 0.4484, 0.6228], ["H", "4c", 0.2302, 0.0535, 0.0025], ["H", "4c", 0.2312, 0.2818, 0.1978], ["O", "4c", 0.0052, 0.1694, 0.7275], ["O", "4c", 0.1019, 0.7704, 0.5742], ["O", "4c", 0.1329, 0.7109, 0.1621], ["O", "4c", 0.1908, 0.4554, 0.8001], ["O", "4c", 0.1951, 0.0708, 0.9173], ["O", "4c", 0.2378, 0.0128, 0.6582], ["N", "4c", 0.042, 0.8536, 0.7425], ["N", "4c", 0.0609, 0.9399, 0.2077]]}}, "notes_on_the_results": {"notes": ["DFT reaches this structure both by itself and after a learned potential has taken the relaxation's first steps. No distortion of lower symmetry was looked for, except any that an order of spins or orbitals brings, so the crystal may be unstable against one.", "Its volume ends 6% smaller than in the measured structure from which it began. The calculation leaves out thermal and zero-point expansion.", "The strongest bonds, judged by their lengths, form separate C₁₀H₁₄O₆N₂ groups, and the shortest contact between those is H–O at 1.71 Å. Between atoms other than H it is O–O at 2.68 Å.", "Another structure of this formula, a measured one (COD 2212621) in space group P2_1/c, made of separate C₅H₇O₃N molecules, lies 85 meV per atom above the crystal.", "No moments survive from a start with parallel spins.", "The band gap is indirect, from the zone-boundary point k = (0.5, 0.5, 0) to the zone-boundary point k = (1, 0, 0). The least direct gap lies at the zone-boundary point k = (0.5, 0.5, 0). Here k is in the reciprocal axes of the conventional cell."]}, "run_times": {"relaxation_and_ground_state": ["The learned potential PET-MAD, first guess at the structure, which DFT may not use (64 atoms): 48 s on 4 vCPUs (AMD EPYC).", "r²SCAN+rVV10 single point, 2 runs (64 atoms, 16 k-points, spin-polarised): 12 to 15 s each on 16 vCPUs (AMD EPYC).", "r²SCAN+rVV10 relaxation, 4 runs (64 atoms): from 19 s (80 k-points, 2 steps) to 37 s (16 k-points, 16 steps) on 16 vCPUs, summing to 1.9 min.", "r²SCAN+rVV10 single point with band energies, 3 runs (64 atoms, 16 k-points): from 23 s (bands at 47 k-points) to 32 s (bands at 50 k-points) on 16 vCPUs, summing to 85 s.", "Together these used 63 vCPU-minutes."]}}